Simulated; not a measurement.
{"formula": "Mg3Cu2", "space_group": "P-3m1", "property": "plasma frequency and Fermi velocity", "method": {"name": "r²SCAN", "program": "The DFT code and BoltzTraP2 26.3.1", "known_error": "In our tests on 28 metals, its plasma frequencies missed the measured ones by 13% in the median and were mostly too high, most of all in the magnets Fe and FeSn, at 1.7 and 2.6 times the measured."}, "notes": ["BoltzTraP2 interpolated the bands from 231 irreducible k-points. The sums over the Fermi surface are at 300 K, without spin–orbit coupling. The plasma frequency is Drude's, unscreened. All electrons are taken to have one mean free path λ, which isn't calculated. Correlations that make electrons heavier are left out."], "structure": {"cell": {"a": 4.401, "c": 5.358}, "sites": [["Mg", "1a", 0, 0, 0], ["Mg", "2d", "1/3", "2/3", 0.3508], ["Cu", "2d", "1/3", "2/3", 0.866]], "relaxed_in": "r²SCAN", "starting_structure": "a calculated one from the Alexandria database"}, "values": {"plasma_frequency_eV": 7.14, "rms_fermi_velocity_1e5_m_per_s": 8.81, "resistivity_times_mean_free_path_1e-16_ohm_m2": 9.02, "lowest_plasma_frequency_eV": 7.12, "highest_plasma_frequency_eV": 7.16, "resistivity_times_mean_free_path_along_best_axis_1e-16_ohm_m2": 8.75, "resistivity_times_mean_free_path_along_worst_axis_1e-16_ohm_m2": 9.17}, "ground_state": {"method": "r²SCAN", "program": "dft", "energy_above_hull_meV_per_atom": 101, "magnetic_order": "none"}, "notes_on_the_results": {"notes": ["The plasma frequency is 7.16 eV in the ab plane and 7.12 along c, with a root mean square of 7.14. On their own k-mesh, these sums have 0.45 states per eV and atom at the Fermi level.", "The resistivity times λ is 9.17 × 10⁻¹⁶ Ω m² in the ab plane and 8.75 along c, with a harmonic mean of 9.02.", "The remaining notes are on the crystal's structure and ground state.", "Another structure of this formula, one from Alexandria in space group P4/mbm, lies 46 meV per atom below the crystal."]}, "run_times": {"this_property": ["r²SCAN single point with band energies, 3 runs (5 atoms, 486 k-points): from 12 s (bands at 231 k-points) to 19 s (bands at 320 k-points) on 4 vCPUs (Intel Xeon), summing to 46 s.", "BoltzTraP2, band interpolation and Boltzmann transport, 2 runs (5 atoms, 4 bands): 8 s (231 irreducible k-points) and 19 s (101 irreducible k-points) on 4 vCPUs (AMD EPYC).", "Together these used 4.9 vCPU-minutes."]}}